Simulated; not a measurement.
{"formula": "TaCoZn", "space_group": "Cmcm", "property": "plasma frequency and Fermi velocity", "method": {"name": "r²SCAN", "program": "The DFT code and BoltzTraP2 26.3.1", "known_error": "In our tests on 28 metals, its plasma frequencies missed the measured ones by 13% in the median and were mostly too high, most of all in the magnets Fe and FeSn, at 1.7 and 2.6 times the measured."}, "notes": ["BoltzTraP2 interpolated the bands from 1122 irreducible k-points. The sums over the Fermi surface are at 300 K, without spin–orbit coupling. The plasma frequency is Drude's, unscreened. All electrons are taken to have one mean free path λ, which isn't calculated. Correlations that make electrons heavier are left out.", "The remaining notes are on the crystal's structure and ground state.", "r²SCAN puts the magnetic metals Cr, Fe and Co too low in energy beside many of their compounds, so one that has been made can seem unstable, most of all where that element is among its competing phases."], "structure": {"cell": {"a": 3.994, "b": 8.391, "c": 4.9}, "sites": [["Ta", "4c", 0, 0.2967, 0.25], ["Co", "4c", 0, 0.6099, 0.25], ["Zn", "4a", 0, 0, 0]], "relaxed_in": "r²SCAN", "starting_structure": "a calculated one from the Alexandria database"}, "values": {"plasma_frequency_eV": 4.01, "rms_fermi_velocity_1e5_m_per_s": 3.76, "resistivity_times_mean_free_path_1e-16_ohm_m2": 12.4, "lowest_plasma_frequency_eV": 3.87, "highest_plasma_frequency_eV": 4.17, "resistivity_times_mean_free_path_along_best_axis_1e-16_ohm_m2": 11.3, "resistivity_times_mean_free_path_along_worst_axis_1e-16_ohm_m2": 14.0}, "ground_state": {"method": "r²SCAN", "program": "dft", "energy_above_hull_meV_per_atom": 72, "magnetic_order": "none"}, "notes_on_the_results": {"notes": ["The plasma frequency is 4.17 eV along a, 3.98 along b and 3.87 along c, with a root mean square of 4.01. On their own k-mesh, these sums have 0.60 states per eV and atom at the Fermi level.", "The resistivity times λ is 11.3 × 10⁻¹⁶ Ω m² along a, 12.3 along b and 14.0 along c, with a harmonic mean of 12.4."]}, "run_times": {"this_property": ["r²SCAN single point with band energies, 3 runs (6 atoms, 560 k-points): from 16 s (bands at 177 k-points) to 23 s (bands at 320 k-points) on 4 vCPUs (AMD EPYC), summing to 62 s.", "r²SCAN single point with band energies, 2 runs (6 atoms, 560 k-points): 9 s (bands at 414 k-points) and 9 s (bands at 1,122 k-points) on 16 vCPUs (AMD EPYC).", "BoltzTraP2, band interpolation and Boltzmann transport, 3 runs (6 atoms, 4 bands): from 5 s (177 irreducible k-points) to 10 s (1,122 irreducible k-points) on 4 vCPUs (AMD EPYC), summing to 20 s.", "Together these used 10 vCPU-minutes."]}}